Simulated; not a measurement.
{"what": "The least recoil energy that knocks HfF₂(OH₂) off a surface, as in sputtering and in the ion step of plasma atomic layer etching", "surface": "amorphous HfO₂ with 6.7 OH per nm², then modified (added HF: 6 in the cell, or 5.0 per nm²)", "kick": "It's given to the group HfF₂(OH₂), led by its Hf, along the outward normal. All its atoms get the same velocity, whereas a real collision usually hits one. Of a recoil of the Hf alone, only 76% would be the motion of the group as a whole, so its threshold could be quite different.", "series": "Other records change the material, its ending, the modifier, its coverage, the kicked atoms or the angle.", "method": "Born–Oppenheimer molecular dynamics in plane-wave PAW DFT, with r²SCAN in VASP, a cutoff of 400 eV and no dipole correction. It has Γ alone, Gaussian smearing of 0.08 eV, whose free energy it follows, and the PAW files F, H, Hf_pv and O.", "search": "The kicked atoms are given one common velocity, and the rest start still, at 0 K. Velocity Verlet moves them on VASP's forces, with no thermostat and a time step that keeps each move under about 0.1 Å. As bonds stretch, the electrons are solved again from spin-polarised starts, and a lower state is taken. A trial near the threshold then goes back to about where that state became the lower. The energy that it still gains is added to the outward motion of the kicked atoms and their ligands. A trial ends once the leading atom has turned back, or has come clear, with whatever it carries, by 2.5 Å more than the covalent radii's sum and at least 4 Å, or by 0.8 Å less once it's over the whole slab and pulled by under 0.2 eV/Å. One that does neither in 1.6 ps or 700 steps, or that nears the slab's next image, counts as not leaving. One that is clear counts as leaving if it has energy to spare. That is its kinetic energy along the normal, less the binding that remains and the numerical drift of the total energy, of which a hot molecule, or one with atoms that weren't kicked, is charged only its rise's share. The binding comes from the slab and the fragment calculated apart, each neutral and as it stands. Kicks are tried until one that takes it off and one that doesn't lie within 6%. That assumes that a stronger kick never does less, which can fail where the atom runs into others or can take them with it. Where that seemed likely, a weaker kick was tried too.", "limits": "This is one site and one direction, and counts only the first flight. What leaves is taken to be neutral, and the electrons stay in their lowest state that was found. Their total spin is free to change, which a real flight may be too quick for, and would then cost more. There are no vibrations, which would spread the threshold, and no spin–orbit coupling, which would lower it for a heavy open-shell atom. It isn't the ion energy at which sputtering begins, since an ion passes on only part of its energy, and that has to be turned outwards.", "check_against_measurements": "Three thresholds in r²SCAN were checked against electron-beam damage. A threshold's largest part is the energy to free an atom, which was checked by 24 elements' cohesive energies, without zero-point or spin–orbit terms. In r²SCAN those are a mean of 0.36 eV (6%) off, and the differences between elements 0.51 eV (25%), of which 94% have the right sign. The three thresholds meet the marks that were set beforehand, and those differences miss theirs, of 20%. Neither check has a surface of this sort, so it's unchecked.", "slab": "Hf₂₈F₆H₂₀O₆₃, over 119 Å². The slab was cut from a glass that the learned potential PET-MAD-S 1.6 quenched from the melt, and that r²SCAN+rVV10 relaxed to zero stress. Its lower part is held, and carries three split water molecules. That potential placed the water, and annealed the slab, and r²SCAN+rVV10 then chose among several forms. Of the surface before its modification: This is one patch of 1.2 nm² of one glass, whose sites differ from each other and from other patches'. The modified layer is the lowest, in r²SCAN+rVV10 in our DFT code, of those that learned potentials proposed after 8,452 trial structures. A plasma leaves a layer that is less ordered, and often thicker. Its lattice is r²SCAN+rVV10's, from our DFT code. Its free atoms were relaxed in r²SCAN in VASP, to a largest force of 0.02 eV/Å.", "threshold_in_r²SCAN": {"eV": 9.81, "between_eV": [9.545, 10.07], "found": "as the middle of those two kicks, to within 2.7%", "the_Hf_leaves_just_above_it_as": "HfF₃(OH)"}, "the_kicked_atoms": {"about": "In r²SCAN, before the kick. Bonds are judged by distance, up to 1.25 times the covalent radii's sum, but none is counted between a compound's cations, and only one for an H on a non-metal. Bader's charges scatter by about 0.1 e between like atoms.", "kicked_mass_Da": 234.5, "depth_of_the_Hf_under_the_highest_atom_Å": 1.52, "bonds_to_the_rest_Å": {"Hf–F": [2.07], "Hf–O": [2.11, 2.19, 2.21]}, "bonds_within_the_group_Å": {"Hf–O": [2.19], "Hf–F": [1.96, 1.97], "O–H": [0.98, 0.99]}, "Bader_charges_e": {"the_kicked_Hf": 2.74, "the_whole_group": 1.35, "mean_of_the_atoms_that_hold_it": {"F": -0.75, "O": -1.32}}, "the_slab's_gap_on_these_k_points_eV": 4.49}, "frozen_removal_energy": {"about": "The energy to take the kicked atoms far away with every atom frozen, theirs and the slab's, as single points on the r²SCAN structure. The slab and the free atoms are each neutral, and each the lowest that a few starting spins led to. The other methods start from r²SCAN's electronic states, and only rVV10 has long-range dispersion. Nothing relaxes, so it's more than a desorption energy.", "eV": {"r²SCAN": 15.62, "r²SCAN+rVV10": 16.06, "PBEsol": 15.04, "RPBE": 12.88, "HSE06": 15.88}, "the_methods": "agree that it costs energy", "spread_eV": 3.17, "spread_%_of_r²SCAN's": 20.3, "moments_in_r²SCAN_μB": {"free HfF₂(OH₂)": 0, "the slab that is left": 2.0}}, "trials_in_r²SCAN": [{"kick_eV": 8.129, "outcome": "the Hf turned back", "after_fs": 617, "steps_calculated": 412, "highest_rise_of_the_group's_centre_Å": 2.86, "drift_of_the_total_energy_%_of_the_kick": 14.0}, {"kick_eV": 9.048, "outcome": "HfF₃(OH)(OH₂) comes clear, but would fall back", "after_fs": 863, "steps_calculated": 671, "highest_rise_of_the_group's_centre_Å": 4.15, "kinetic_energy_along_the_normal_eV": 0.0, "binding_that_remains_eV": 0.15, "spare_eV": -0.32, "drift_of_the_total_energy_%_of_the_kick": 27.1}, {"kick_eV": 9.545, "outcome": "HfF₃(OH)(OH₂) comes clear, but would fall back", "after_fs": 628, "steps_calculated": 465, "highest_rise_of_the_group's_centre_Å": 4.48, "binding_that_remains_eV": 0.19, "spare_eV": -0.26, "drift_of_the_total_energy_%_of_the_kick": 15.7}, {"kick_eV": 10.07, "outcome": "HfF₃(OH) leaves", "after_fs": 539, "steps_calculated": 375, "highest_rise_of_the_group's_centre_Å": 5.07, "binding_that_remains_eV": 0.04, "spare_eV": 0.32, "drift_of_the_total_energy_%_of_the_kick": 10.3}, {"kick_eV": 11.21, "outcome": "HfF₃(OH) leaves", "after_fs": 571, "steps_calculated": 408, "highest_rise_of_the_group's_centre_Å": 5.69, "binding_that_remains_eV": 0.01, "spare_eV": 0.41, "drift_of_the_total_energy_%_of_the_kick": 11.1}, {"kick_eV": 11.83, "outcome": "HfF₃(OH)(OH₂) leaves", "kicked_atoms_that_the_Hf_left_behind": ["H₂O"], "after_fs": 484, "steps_calculated": 386, "highest_rise_of_the_group's_centre_Å": 5.19, "binding_that_remains_eV": 0.19, "spare_eV": 0.33, "drift_of_the_total_energy_%_of_the_kick": 11.2}, {"kick_eV": 12.48, "outcome": "HfF₂(OH)₂(OH₂) leaves", "after_fs": 411, "steps_calculated": 281, "highest_rise_of_the_group's_centre_Å": 5.44, "binding_that_remains_eV": 0.1, "spare_eV": 0.85, "drift_of_the_total_energy_%_of_the_kick": 5.7}, {"kick_eV": 15.51, "outcome": "HfF₂(OH)₂(OH₂) leaves", "after_fs": 258, "steps_calculated": 181, "highest_rise_of_the_group's_centre_Å": 5.34, "kinetic_energy_along_the_normal_eV": 4.09, "binding_that_remains_eV": 0.12, "spare_eV": 3.76, "drift_of_the_total_energy_%_of_the_kick": 4.1}, {"kick_eV": 22.16, "outcome": "HfF₂(OH)(OH₂) leaves", "after_fs": 180, "steps_calculated": 129, "highest_rise_of_the_group's_centre_Å": 5.52, "kinetic_energy_along_the_normal_eV": 8.53, "binding_that_remains_eV": 1.28, "spare_eV": 7.15, "gained_by_changes_of_spin_state_eV": 0.04, "drift_of_the_total_energy_%_of_the_kick": 1.0}], "the_slowest_flight_that_left": {"about": "In r²SCAN, after the kick of 10.07 eV. The rise, the kinetic energy and the pull are along the normal, for the centre of mass of the kicked atoms with any ligands that hung on them, less any that have broken away. Their moment is that within the PAW spheres, which hold only part of it.", "columns": ["fs", "rise_Å", "kinetic_energy_eV", "the_cell's_potential_energy_eV", "pull_back_eV_per_Å", "moment_μB"], "rows": [[19.3, 0.53, 8.16, 1.51, 5.3, 0.0], [40.3, 1.03, 5.57, 3.33, 5.06, 0.0], [65.8, 1.51, 3.2, 4.96, 4.64, 0.0], [103.3, 2.0, 1.3, 6.33, 2.99, 0.0], [163.3, 2.5, 0.54, 6.95, 1.09, 0.0], [236.26, 3.0, 0.73, 6.78, 0.05, 0.0], [301.55, 3.5, 0.39, 6.65, 2.57, 0.0], [407.85, 4.0, 0.57, 6.77, -1.63, 0.0], [483.02, 4.51, 0.26, 6.91, 1.3, 0.0], [528.65, 5.0, 0.23, 6.57, 1.76, 0.0]], "hardest_pull_eV_per_Å": 5.32, "as_HfF₃(OH)_comes_clear": {"angle_from_the_normal_deg": 29, "kinetic_energy_of_its_sideways_motion_eV": 0.16, "kinetic_energy_of_its_rotation_and_vibration_eV": 0.58, "kinetic_energy_of_the_slab_eV": 3.04, "largest_move_of_an_atom_of_the_slab_Å": 4.3}}, "tests_of_the_method": {"The frozen removal energy in r²SCAN on a shifted 2×2 mesh": {"eV": 15.62, "difference_eV": 0.01, "difference_%": 0.0}}, "structure": {"about": "In Å, with atoms counted from 0.", "cell": [[11.045, 0.0, 0.0], [-0.301, 10.819, 0.0], [0.0, 0.0, 26.8]], "symbols": ["O", "O", "O", "Hf", "Hf", "O", "O", "O", "Hf", "O", "Hf", "Hf", "O", "O", "O", "O", "O", "Hf", "O", "Hf", "Hf", "O", "O", "O", "O", "O", "O", "Hf", "O", "O", "Hf", "O", "Hf", "Hf", "O", "Hf", "O", "O", "O", "Hf", "O", "H", "H", "O", "H", "H", "O", "H", "H", "O", "Hf", "O", "O", "O", "O", "O", "Hf", "Hf", "O", "Hf", "O", "O", "O", "O", "O", "O", "Hf", "O", "Hf", "O", "Hf", "O", "O", "O", "Hf", "Hf", "Hf", "O", "O", "O", "O", "O", "O", "H", "O", "F", "H", "F", "H", "H", "H", "H", "O", "Hf", "O", "O", "O", "Hf", "O", "O", "Hf", "O", "Hf", "O", "O", "H", "H", "H", "F", "H", "F", "H", "F", "H", "H", "F", "H"], "positions": [[4.261, 1.958, 4.916], [9.528, 8.735, 4.066], [10.165, 4.413, 4.75], [1.026, 4.792, 4.981], [-0.088, 9.996, 4.558], [4.146, 7.474, 2.655], [6.901, 8.256, 4.61], [1.971, 3.436, 3.627], [3.057, 7.979, 4.209], [5.046, 4.194, 6.951], [2.333, 1.742, 4.914], [5.618, 2.347, 6.356], [9.872, 0.572, 5.287], [7.57, 2.533, 5.751], [1.544, 9.102, 3.87], [0.983, 5.385, 6.872], [2.018, 6.307, 4.3], [8.725, 8.243, 5.782], [9.403, 6.454, 6.39], [8.717, 4.309, 6.109], [5.617, 9.168, 6.042], [10.53, 9.066, 6.431], [4.279, 2.08, 8.061], [5.564, 0.263, 6.567], [1.72, 0.124, 5.932], [3.958, 7.954, 6.117], [6.887, 7.56, 6.973], [8.797, 1.012, 6.78], [7.66, 9.826, 6.836], [9.74, 2.813, 7.216], [-0.152, 6.857, 7.828], [7.726, 4.499, 7.956], [0.732, 10.249, 7.7], [0.517, 3.438, 7.92], [1.548, 3.061, 6.13], [6.206, 5.764, 7.69], [1.466, 8.172, 7.661], [6.846, 1.814, 8.203], [5.192, 9.052, 8.168], [3.387, 7.977, 8.179], [6.962, 5.309, 5.578], [6.879, 6.044, 4.958], [6.892, 8.544, 3.691], [1.034, 0.885, 3.479], [0.503, 1.544, 3.021], [2.618, 3.776, 3.006], [4.565, 9.685, 4.312], [4.377, 10.627, 4.22], [3.936, 6.808, 2.0], [4.204, 6.125, 8.444], [3.999, 3.879, 8.789], [9.387, 8.121, 8.752], [9.986, 0.175, 8.2], [10.333, 5.05, 8.661], [5.78, 4.331, 9.701], [2.787, 10.169, 8.51], [5.253, 0.285, 8.65], [7.368, 8.707, 8.801], [1.005, 1.494, 8.323], [7.548, 3.102, 9.593], [-0.027, 3.11, 10.134], [0.4, 6.923, 9.902], [6.815, 6.839, 9.448], [0.431, 9.899, 9.679], [4.37, 0.239, 10.444], [6.703, 10.45, 9.631], [10.739, 1.032, 9.92], [8.297, 4.735, 10.704], [10.321, 5.083, 10.667], [8.841, 1.714, 10.178], [2.237, 10.145, 10.682], [2.099, 4.047, 9.158], [7.989, 8.667, 10.888], [2.971, 8.185, 10.216], [10.136, 8.592, 10.678], [7.553, 6.625, 11.341], [7.934, 0.241, 11.39], [9.629, 10.51, 11.299], [5.907, 10.782, 12.582], [9.572, 6.794, 11.57], [3.044, 10.824, 12.6], [0.922, 8.712, 11.84], [7.778, 7.19, 13.533], [7.194, 6.83, 14.24], [8.278, 9.901, 13.569], [5.699, 7.607, 11.829], [5.548, 9.952, 12.945], [8.538, 1.577, 12.832], [9.185, 10.245, 13.521], [7.79, 10.52, 14.136], [9.377, 3.034, 12.687], [7.968, 8.136, 13.707], [3.808, 2.94, 10.838], [4.669, 6.568, 13.291], [6.511, 2.015, 11.041], [6.171, 5.287, 12.3], [9.95, 3.843, 12.632], [4.838, 1.481, 11.956], [1.502, 1.158, 11.011], [1.096, 5.071, 11.637], [1.842, 3.156, 11.117], [3.721, 5.954, 11.415], [1.854, 6.977, 11.39], [2.639, 7.133, 13.36], [3.711, 4.753, 14.043], [5.69, 4.637, 10.637], [4.23, 6.291, 10.657], [2.84, 4.418, 13.744], [1.921, 3.016, 13.104], [2.451, 10.974, 13.347], [4.843, 8.366, 14.06], [6.518, 4.499, 12.742], [4.858, 2.491, 13.673], [4.257, 3.927, 14.089], [10.707, 3.713, 13.222], [5.814, 6.052, 14.813], [2.41, 7.911, 13.881]], "held_atoms": [0, 1, 2, 3, 4, 5, 6, 7, 8, 9, 10, 11, 12, 13, 14, 15, 16, 17, 18, 19, 20, 21, 22, 23, 24, 25, 26, 27, 28, 29, 30, 31, 32, 33, 34, 35, 36, 37, 38, 39, 40, 41, 42, 43, 44, 45, 46, 47, 48], "kicked_atoms": [93, 104, 107, 113, 110, 115], "direction_of_the_kick": [0, 0, 1], "moves_of_over_0.2_Å_by_the_end_of_the_trial_at_10.07_eV": {"O 61": [-0.05, 0.14, 0.21], "O 64": [-0.02, 0.28, -0.02], "O 72": [-0.03, 0.05, 0.28], "Hf 75": [-0.05, 0.05, 0.32], "O 78": [0.08, 0.25, 0.08], "O 79": [-0.05, 0.04, 0.24], "O 81": [0.18, 0.1, 0.16], "O 82": [-0.72, 0.22, 0.0], "H 83": [-0.01, 1.47, -0.31], "O 84": [0.67, 0.25, 1.03], "F 85": [1.28, -0.44, 5.85], "H 86": [-0.1, 0.28, -0.18], "H 88": [0.51, -0.55, 0.66], "H 89": [1.14, 0.52, 0.06], "H 90": [0.12, 0.15, 0.16], "H 91": [-1.86, -0.89, 0.18], "O 92": [-0.07, 0.23, 0.07], "Hf 93": [1.09, -0.56, 5.21], "O 95": [-0.05, 0.21, -0.03], "O 96": [0.17, 0.11, 0.14], "Hf 97": [0.04, 0.27, 0.01], "Hf 100": [-0.07, 0.13, 0.19], "O 101": [-0.83, 0.51, 1.7], "O 103": [1.65, 0.17, 5.39], "O 104": [0.98, 2.66, 0.74], "H 105": [0.12, 0.41, -0.21], "H 106": [-1.76, -0.58, 2.87], "H 107": [1.15, 2.45, 0.47], "F 108": [-0.15, 0.03, 0.16], "F 110": [1.63, -2.82, 6.23], "H 111": [-0.81, 0.32, 0.07], "F 112": [0.11, 0.43, -0.15], "H 113": [-0.14, 4.15, 1.12], "H 114": [0.16, 0.06, 0.15], "F 115": [-0.56, -1.51, 2.58], "H 116": [1.44, 0.23, 4.7]}}, "run_times": ["r²SCAN relaxation in VASP (117 atoms): 698 s on 32 vCPUs (AMD EPYC).", "single point in VASP (r²SCAN), 12 runs (107 to 117 atoms): 114 to 3,926 s each on 32 vCPUs (AMD EPYC, Intel Xeon).", "single points of a free atom or molecule in VASP, in several spin states (r²SCAN), 9 runs (6 to 10 atoms): 148 to 417 s each on 16 vCPUs (AMD EPYC, Intel Xeon).", "a leg of a r²SCAN trajectory in VASP, 40 runs (117 atoms): 1,364 to 6,089 s each on 32 vCPUs (AMD EPYC, Intel Xeon).", "single points in VASP (r²SCAN, r²SCAN+rVV10, PBEsol, RPBE), 2 runs (111 to 117 atoms): 201 to 642 s each on 32 vCPUs (AMD EPYC, Intel Xeon).", "single points of a free atom or molecule in VASP, in several spin states (r²SCAN, r²SCAN+rVV10, PBEsol, RPBE) (6 atoms): 699 s on 16 vCPUs (AMD EPYC).", "r²SCAN single point in VASP, with Bader's charges by critic2 (117 atoms): 119 s on 32 vCPUs (AMD EPYC).", "single points in VASP (r²SCAN, HSE06), 2 runs (111 to 117 atoms): 802 to 3,163 s each on 32 vCPUs (AMD EPYC).", "single points of a free atom or molecule in VASP, in several spin states (r²SCAN, HSE06) (6 atoms): 489 s on 16 vCPUs (Intel Xeon)."]}